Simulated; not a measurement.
{"formula": "SrZnF4", "space_group": "I4/mcm", "property": "refractive index and optical absorption", "method": {"name": "r²SCAN by independent particles, moved to HSE06's gap, without excitons, local fields, phonons or spin–orbit coupling", "program": "dft", "known_error": "In our tests on 54 crystals with direct gaps over 1.2 eV, it missed the refractive index measured below the gap by 3% on average, while Abbe numbers were about a quarter too high, and absorption near the edge was often only half the measured."}, "notes": ["The onsets rest on HSE06's gap, which is too narrow in such halides, and leave out excitons, which lower a real edge and so take back part of that error. In our tests on five, that gap lay from 1.5 eV under the measured edge of absorption to 0.3 above it.", "The remaining notes are on the crystal's structure and ground state.", "The gap of a halide in r²SCAN is typically 25 to 35% too narrow, by our tests."], "caution": "The crystal's structure or ground state is in some doubt; see the notes after the results.", "structure": {"cell": {"a": 5.607, "c": 10.841}, "sites": [["Sr", "4a", 0, 0, 0.25], ["Zn", "4d", 0, 0.5, 0], ["F", "16l", 0.1802, 0.6802, 0.1223]], "relaxed_in": "r²SCAN", "starting_structure": "a calculated one from the Open Quantum Materials Database"}, "values": {"refractive_index_at_long_wavelengths": 1.47, "electronic_permittivity": 2.17, "refractive_index_at_589_nm": 1.48, "birefringence_at_long_wavelengths": 0.006, "birefringence_at_589_nm": 0.006, "abbe_number": 94, "onset_of_direct_absorption_at_1_per_μm_eV": 8.25, "onset_above_band_gap_eV": 1.36, "onset_of_direct_absorption_at_10_per_μm_eV": 8.6, "direct_absorption_at_589_nm_per_μm": 0, "efficiency_of_an_ideal_solar_cell_0.5_μm_thick_by_direct_absorption_percent": 0.0}, "measured": ["Measured on SrZnF4 (I41/a): refractive index 1.455 (at 589 nm).", "Measured on SrZnF4 (I41/a): refractive index 1.455 (at 589 nm, mean index of uniaxial crystal)."], "ground_state": {"method": "r²SCAN", "program": "dft", "energy_above_hull_meV_per_atom": 59, "magnetic_order": "none"}, "notes_on_the_results": {"notes": ["Every transition is moved up by 1.75 eV, which makes the least direct gap 7.06 eV, as in HSE06. The band gap in HSE06 is 6.89 eV, and without phonons nothing is absorbed between the two.", "The transition across r²SCAN's least direct gap, at Γ, is forbidden or nearly so: its Kane energy 2|p|²/m is under 0.01 eV. The first transition at that point whose mean Kane energy is 1 eV or more lies 1.23 eV higher.", "Direct absorption that is under 1 per μm, but can still matter in a thick piece, begins at the least direct gap of 7.06 eV.", "Some polarisation reaches 1 per μm at 8.08 eV, and at 8.30 eV all of them do, a spread of 0.22 eV. By axis, it is first reached at 8.30 eV across c and 8.08 eV along c.", "Up to 14 eV, the mean ε₂, smoothed by 0.1 eV, has peaks of 1.2 at 10.7 eV and 2.5 at 13.2 eV.", "The remaining notes are on the crystal's structure and ground state.", "Another structure of this formula, one built by analogy with a form of BaZnF₄, in space group Cmc2_1, lies 44 meV per atom below the crystal.", "Another structure of this formula, a measured one (COD 1529059) in space group I4_1/a, lies 42 meV per atom below the crystal."]}, "run_times": {"this_property": ["HSE06 single point with band energies (12 atoms, 32 k-points, bands at 2 k-points): 13 s on 16 vCPUs (Intel Xeon).", "r²SCAN single point with independent-particle optics (12 atoms, 5×5×5 k-mesh, 97 bands, k·p interpolation between the k-points): 37 s on 4 vCPUs (Intel Xeon).", "r²SCAN single point with independent-particle optics (12 atoms, 5×5×5 k-mesh, 1 k-point for the optics, 34 empty bands): 10 s on 4 vCPUs (Intel Xeon).", "Together these used 6.6 vCPU-minutes."]}}